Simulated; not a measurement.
{"property": "binding energies and charge levels of a defect pair", "host": "Hf₀.₅Zr₀.₅O₂ in hafnia's polar orthorhombic form, with Hf and Zr in alternate (001) planes", "formula": "HfZrO4", "space_group": "Pc", "defect": "Al on a site of Zr next to Si on a site of Hf", "symbol": "Al_Zr–Si_Hf", "method": "The defects' values and the gaps are calculated by DFT, and not measured. The main ones are the hybrid HSE06's, with PBE0's and r²SCAN's beside them where those were obtained. The program is the DFT code, a plane-wave PAW code, at 420 eV, with one mean-value k-point in each supercell. In every functional the cell is held at r²SCAN's lattice, and the host's sites and the distances between them are r²SCAN's. At each charge r²SCAN relaxed many starts in the small cell (sites, bonds made or broken, spins and random moves), and the best of those in the main cell. HSE06 then relaxed the best few at the charges that might be stable, with further starts where a carrier might settle on one atom. PBE0, whose gap is wider, relaxed HSE06's lowest states again. Charged cells have Kumagai and Oba's correction (Phys. Rev. B 89, 195205), by our own code, with the static permittivity. Band edges are the perfect crystal's in the same functional, a hybrid's from a coarse mesh plus r²SCAN's change to a fine one, and they aren't shifted to the measured gap. As a check of the size, r²SCAN's lowest structures were relaxed again in the large cell. There is no spin–orbit coupling, dispersion term or vibrational energy. Each run's spin is collinear and fixed. Open shells with no net spin were tried only on dangling bonds in a covalent crystal, or where some moments had turned over by themselves. Holes on separate anions were mostly tried only with parallel spins, so their net spin is undecided.", "known_error": "Against 60 measured levels of pairs, most of them in Si and none a deep one in an oxide, this method's HSE06 missed by 0.09 eV on average and by at most 0.42, so close levels or spins may be in the wrong order, and 14 of the 60 came out metastable or at or beyond a band's edge. Against 18 measured binding energies HSE06 missed by 0.21 eV on average and by at most 0.74, nearly always binding too strongly. Other functionals' values weren't checked against measurements. Levels in wide-gap oxides and nitrides are probably less sure, since they move with the share of exact exchange. The large cell moved about 95% of r²SCAN's levels and bindings by 0.09 eV or less, though it tends to move a layered host's further. Searching 61 defects again, with three times the random moves, found a lower state in HSE06 for 5 of them, by 0.2 to 0.5 eV, and at 7 of 183 stable charges.", "definitions": "The two parts are nearest neighbours of their kinds of site, and an interstitial lies beside its partner or on an atom beside it. A binding energy is the separate parts' energy less the pair's, so it's positive where they attract. At a fixed charge the parts share it in the cheapest way that their counted states allow, which may leave a hole (h⁺) or an electron (e⁻) to the crystal. At a given Fermi level each has its own stable charge, and electrons come and go at that level. A neutral defect is the lowest of its neutral state and its charged ones with their carriers given to the crystal, at the band's edge or self-trapped. Each charge has the lowest sites, shape and spin that were found for it, so a level may join states on unlike sites. Levels are thermodynamic. Stable charges, structures and unlabelled values are HSE06's. A level at or just beyond an edge is of a localised state, and may lie inside the real gap, above all where HSE06's is too narrow. Another functional's values are for the same charges, from its own valence band, and may lie outside its own gap. They're left out where no such state was obtained in it, or its lowest isn't counted. A state isn't counted if a carrier has over 30% of its weight spread on the far half of the atoms, so shallow, hydrogen-like levels are missing, and such a donor or acceptor shows as charged across the gap. Nor is one in which the host breaks down at an extreme charge, by joining its anions with more holes than the parts bring or by further atoms leaving their sites, though most that have a milder charge's shape do count, as do most pairs with v_O at +2. Such states weren't searched in full. A state's energy is its cell's less the perfect cell's, with its electrons exchanged at the valence band's top and no reservoir for its atoms. Its nearest atoms are in Å from its middle. An atom's moment is the spin in its share of the cell, which can be a neighbour's dangling bond's. A small v is a vacancy.", "notes_with_values_in_HSE06_unless_they_name_another_method": ["At charges of +5 and above the search is much less sure in this polar host. In HSE06, like defects in polar HfO₂ and Hf₀.₅Zr₀.₅O₂ differed there by up to 2 eV.", "Some of these results are doubtful; see the notes after them."], "band_gap_eV": {"HSE06": 5.58, "PBE0": 6.35, "r2SCAN": 4.47}, "binding_energies": {"at_fixed_charge": [{"reaction": "Al_Zr(+1) + Si_Hf(+1) → Al_Zr–Si_Hf(+2)", "doubt": "Undecided, since in HSE06 it would move by -0.4 eV with the rearranged states that aren't counted.", "binding_eV": {"HSE06": 0.77, "PBE0": 0.78, "r2SCAN": 0.73, "r2SCAN_in_the_large_cell": 0.61}}, {"reaction": "Al_Zr(0) + Si_Hf(+1) → Al_Zr–Si_Hf(+1)", "binding_eV": {"HSE06": 0.52, "PBE0": 0.52}}, {"reaction": "Al_Zr(-1) + Si_Hf(+1) → Al_Zr–Si_Hf(0)", "binding_eV": {"HSE06": 0.58, "PBE0": 0.59, "r2SCAN": 0.65, "r2SCAN_in_the_large_cell": 0.63}}, {"reaction": "Al_Zr(-1) + Si_Hf(0) → Al_Zr–Si_Hf(-1)", "binding_eV": {"HSE06": 0.49, "PBE0": 0.5, "r2SCAN": 0.55, "r2SCAN_in_the_large_cell": 0.54}}, {"reaction": "Al_Zr(-1) + Si_Hf(-1) → Al_Zr–Si_Hf(-2)", "binding_eV": {"HSE06": 0.24, "PBE0": 0.24, "r2SCAN": 0.24, "r2SCAN_in_the_large_cell": 0.2}}, {"reaction": "Al_Zr(-1) + Si_Hf(-2) → Al_Zr–Si_Hf(-3)", "binding_eV": {"HSE06": -0.05, "PBE0": -0.05, "r2SCAN": -0.05, "r2SCAN_in_the_large_cell": -0.06}}], "by_fermi_level_in_HSE06": [{"fermi_level": "the host's own trapped hole's", "reaction": "Al_Zr(+1) + Si_Hf(+1) → Al_Zr–Si_Hf(+2)", "doubt": "Undecided, since in HSE06 it would move by -0.8 eV with the rearranged states that aren't counted.", "binding_eV": {"HSE06": 0.77}}, {"fermi_level": "mid-gap", "reaction": "Al_Zr(-1) + Si_Hf(0) → Al_Zr–Si_Hf(-1)", "binding_eV": {"HSE06": 0.49}}, {"fermi_level": "the conduction band's bottom", "reaction": "Al_Zr(-1) + Si_Hf(-2) → Al_Zr–Si_Hf(-3)", "binding_eV": {"HSE06": -0.05}}], "between_neutral_defects_in_HSE06": {"binding_eV": {"HSE06": 0.59}, "with_their_carriers_in_the_crystal": []}}, "stable_charges_in_HSE06": [2, 1, 0, -1, -2, -3], "charge_transition_levels": [{"transition": "(+2/+1)", "above_valence_band_eV": {"HSE06": 0.78, "PBE0": 1.16}, "below_conduction_band_in_HSE06_eV": 4.81}, {"transition": "(+1/0)", "above_valence_band_eV": {"HSE06": 0.95, "PBE0": 1.33}, "below_conduction_band_in_HSE06_eV": 4.63}, {"transition": "(0/-1)", "above_valence_band_eV": {"HSE06": 1.12, "PBE0": 1.5, "r2SCAN": 0.43, "r2SCAN_in_the_large_cell": 0.44}, "below_conduction_band_in_HSE06_eV": 4.46}, {"transition": "(-1/-2)", "above_valence_band_eV": {"HSE06": 5.17, "PBE0": 5.56, "r2SCAN": 4.37, "r2SCAN_in_the_large_cell": 4.39}, "below_conduction_band_in_HSE06_eV": 0.42}, {"transition": "(-2/-3)", "above_valence_band_eV": {"HSE06": 5.26, "PBE0": 5.65, "r2SCAN": 4.58, "r2SCAN_in_the_large_cell": 4.55}, "below_conduction_band_in_HSE06_eV": 0.33}], "parts_alone": {"Al_Zr": {"stable_charges_in_HSE06": [1, 0, -1], "charge_transition_levels": [{"transition": "(+1/0)", "above_valence_band_eV": {"HSE06": 0.52, "PBE0": 0.9, "r2SCAN": -0.1, "r2SCAN_in_the_large_cell": -0.11}, "below_conduction_band_in_HSE06_eV": 5.06}, {"transition": "(0/-1)", "above_valence_band_eV": {"HSE06": 1.02, "PBE0": 1.4, "r2SCAN": 0.35, "r2SCAN_in_the_large_cell": 0.35}, "below_conduction_band_in_HSE06_eV": 4.56}]}, "Si_Hf": {"stable_charges_in_HSE06": [1, 0, -1, -2], "charge_transition_levels": [{"transition": "(+1/0)", "above_valence_band_eV": {"HSE06": 1.02, "PBE0": 1.41, "r2SCAN": 0.33, "r2SCAN_in_the_large_cell": 0.35}, "below_conduction_band_in_HSE06_eV": 4.56}, {"transition": "(0/-1)", "above_valence_band_eV": {"HSE06": 4.92, "PBE0": 5.3, "r2SCAN": 4.07, "r2SCAN_in_the_large_cell": 4.06}, "below_conduction_band_in_HSE06_eV": 0.66}, {"transition": "(-1/-2)", "above_valence_band_eV": {"HSE06": 4.96, "PBE0": 5.36, "r2SCAN": 4.28, "r2SCAN_in_the_large_cell": 4.29}, "below_conduction_band_in_HSE06_eV": 0.62}]}}, "states": [{"method": "HSE06", "charge": 2, "stable_for_fermi_levels_eV": [0.0, 0.78], "net_spin_μB": 3, "structure": "One Si lies 0.92 Å from a 7-fold site of Hf, with 4 O at 1.62 to 1.68 Å. One Al lies 0.43 Å from a 7-fold site of Zr, with 6 O at 1.87 to 2.04 Å. Those two atoms are 3.19 Å apart. Of the host's other atoms, these have drawn together: O–Hf from 3.45 to 2.60 Å. Its largest moments, in μB, are 0.88 on O, 0.68 on O, 0.59 on O, 0.40 on O and 0.29 on O.", "energy_eV": {"HSE06": 18741.07}, "of_which_Kumagai_Oba_correction_eV": -0.521, "nearest_atoms": ["Si 1.32 0.10 0.89", "Al -1.32 -0.10 -0.89", "O 1.27 -1.52 0.77", "O 2.62 0.83 0.18", "O 0.81 0.78 2.32", "O 0.13 0.81 -0.06", "O -2.64 -1.13 -1.73", "O -1.51 -1.14 0.70", "O -1.87 1.13 -2.26", "O -2.32 1.18 0.21", "O -0.15 -1.52 -1.76", "O 0.84 1.03 -2.51", "O 4.07 -1.24 0.61", "O 2.55 -1.03 4.02", "O 6.28 -1.73 0.63", "O -1.46 3.91 -4.35"], "next_state_found": {"method": "HSE06", "higher_by_eV": {"HSE06": 0.0}, "net_spin_μB": 1, "structure": "One Si lies 0.92 Å from a 7-fold site of Hf, with 4 O at 1.62 to 1.68 Å. One Al lies 0.44 Å from a 7-fold site of Zr, with 6 O at 1.87 to 2.04 Å. Those two atoms are 3.19 Å apart. Of the host's other atoms, these have drawn together: O–Hf from 3.45 to 2.60 Å. Its largest moments, in μB, are -0.88 on O, 0.67 on O, 0.59 on O, 0.40 on O and 0.30 on O. With opposed moments it may be a broken-symmetry stand-in, in which case the true spin state and the gaps to other spins may differ."}}, {"method": "HSE06", "charge": 1, "stable_for_fermi_levels_eV": [0.78, 0.95], "net_spin_μB": 2, "structure": "One Si lies 0.92 Å from a 7-fold site of Hf, with 4 O at 1.62 to 1.68 Å. One Al lies 0.31 Å from a 7-fold site of Zr, with 6 O at 1.88 to 2.29 Å. Those two atoms are 3.16 Å apart. Of the host's other atoms, these have drawn together: O–Hf from 3.45 to 2.60 Å. Its largest moments, in μB, are 0.67 on O, 0.58 on O, 0.40 on O and 0.30 on O.", "energy_eV": {"HSE06": 18741.846}, "of_which_Kumagai_Oba_correction_eV": -0.301, "nearest_atoms": ["Si 1.25 0.21 0.94", "Al -1.25 -0.21 -0.94", "O 1.19 -1.41 0.83", "O 2.55 0.94 0.25", "O 0.73 0.88 2.37", "O 0.06 0.88 -0.02", "O -2.74 -1.06 -1.71", "O -0.15 -1.54 -1.72", "O -1.59 -1.05 0.73", "O -1.88 1.16 -2.19", "O -2.39 1.34 0.30", "O 0.81 1.17 -2.46", "O 4.02 -1.12 0.69", "O 2.47 -0.93 4.09", "O 6.21 -1.63 0.69", "O -1.53 4.00 -4.29"], "next_state_found": {"method": "HSE06", "higher_by_eV": {"HSE06": 0.16}, "net_spin_μB": 2, "structure": "One Al lies 0.35 Å from a 7-fold site of Zr, with 6 O at 1.91 to 1.98 Å. One Si lies 0.41 Å from a 7-fold site of Hf, with 6 O at 1.75 to 1.84 Å. Those two atoms are 4.38 Å apart. Its largest moments, in μB, are 0.84 on O, 0.77 on O and 0.20 on O."}}, {"method": "HSE06", "charge": 0, "stable_for_fermi_levels_eV": [0.95, 1.12], "net_spin_μB": 1, "structure": "One Al lies on a 7-fold site of Zr, with 6 O at 1.91 to 2.13 Å. One Si lies 0.44 Å from a 7-fold site of Hf, with 6 O at 1.74 to 1.86 Å. Those two atoms are 4.29 Å apart. Its largest moments, in μB, are 0.73 on O and 0.23 on O.", "energy_eV": {"HSE06": 18742.797}, "of_which_Kumagai_Oba_correction_eV": 0, "nearest_atoms": ["Al -1.75 -0.12 1.23", "Si 1.75 0.12 -1.23", "O 0.45 1.10 -0.61", "O 0.82 -1.12 -2.11", "O 1.92 -0.90 0.26", "O 2.82 1.22 -0.25", "O 2.26 1.21 -2.61", "O 3.04 -0.96 -2.04", "O -2.16 -1.02 2.87", "O -0.74 -1.53 0.43", "O -2.37 1.16 -0.13", "O -3.30 -1.04 0.40", "O -0.31 0.93 2.12", "O -2.86 1.31 2.35"], "next_state_found": {"method": "HSE06", "higher_by_eV": {"HSE06": 0.06}, "net_spin_μB": 1, "structure": "One Si lies 0.94 Å from a 7-fold site of Hf, with 4 O at 1.62 to 1.68 Å. One Al lies 0.31 Å from a 7-fold site of Zr, with 6 O at 1.88 to 2.29 Å. Those two atoms are 3.15 Å apart. Of the host's other atoms, these have drawn together: O–Hf from 3.45 to 2.64 Å and Zr–O from 3.23 to 2.56 Å. Its largest moments, in μB, are 0.60 on O and 0.39 on O."}}, {"method": "HSE06", "charge": -1, "stable_for_fermi_levels_eV": [1.12, 5.17], "net_spin_μB": 0, "structure": "One Al lies on a 7-fold site of Zr, with 6 O at 1.90 to 2.11 Å. One Si lies on a 7-fold site of Hf, with 5 O at 1.72 to 1.86 Å. Those two atoms are 4.26 Å apart.", "energy_eV": {"HSE06": 18743.917}, "of_which_Kumagai_Oba_correction_eV": 0.434, "nearest_atoms": ["Al -1.66 0.01 1.33", "Si 1.66 -0.01 -1.33", "O 0.67 -1.22 -2.04", "O 0.53 1.13 -0.58", "O 2.02 -0.80 0.22", "O 2.22 1.18 -2.56", "O 3.17 -0.87 -2.01", "O -2.06 -0.89 2.96", "O -0.64 -1.39 0.54", "O -3.21 -0.89 0.50", "O -0.21 1.05 2.19", "O -2.29 1.29 -0.04", "O -2.76 1.43 2.43", "O 2.93 1.50 -0.08", "O -0.39 1.40 -2.91"], "next_state_found": {"method": "HSE06", "higher_by_eV": {"HSE06": 0.13}, "net_spin_μB": 0, "structure": "One Al lies 0.35 Å from a 7-fold site of Zr, with 6 O at 1.90 to 2.06 Å. One Si lies 0.71 Å from a 7-fold site of Hf, with 5 O at 1.67 to 1.93 Å. Those two atoms are 3.25 Å apart."}}, {"method": "HSE06", "charge": -2, "stable_for_fermi_levels_eV": [5.17, 5.26], "net_spin_μB": 1, "structure": "One Al lies 0.31 Å from a 7-fold site of Zr, with 6 O at 1.90 to 2.03 Å. One Si lies 0.79 Å from a 7-fold site of Hf, with 3 O at 1.66 to 1.70 Å. Those two atoms are 3.26 Å apart. Its largest moments, in μB, are 0.59 on Si.", "energy_eV": {"HSE06": 18749.084}, "of_which_Kumagai_Oba_correction_eV": 0.955, "nearest_atoms": ["Al -0.39 0.96 1.26", "Si 0.39 -0.96 -1.26", "O -0.62 0.05 -2.10", "O 0.66 -0.37 0.29", "O 1.86 -0.65 -2.07", "O -0.72 0.00 2.86", "O -1.94 0.05 0.46", "O 1.08 1.95 2.18", "O -1.06 2.27 -0.12", "O -1.45 2.31 2.34", "O 1.49 -3.02 -0.12", "O -1.33 -2.71 -0.14", "O 1.64 2.23 -0.36", "O 1.42 -3.22 -2.85"], "next_state_found": {"method": "HSE06", "higher_by_eV": {"HSE06": 0.24}, "net_spin_μB": 1, "structure": "One Al lies on a 7-fold site of Zr, with 6 O at 1.89 to 2.12 Å. One Si lies 0.62 Å from a 7-fold site of Hf, with 3 O at 1.67 to 1.71 Å. Those two atoms are 4.20 Å apart. Its largest moments, in μB, are 0.59 on Si."}}, {"method": "HSE06", "charge": -3, "stable_for_fermi_levels_eV": [5.26, 5.58], "net_spin_μB": 0, "structure": "One Al lies on a 7-fold site of Zr, with 6 O at 1.88 to 2.14 Å. One Si lies 0.48 Å from a 7-fold site of Hf, with 3 O at 1.75 to 1.83 Å. Those two atoms are 4.08 Å apart.", "energy_eV": {"HSE06": 18754.339}, "of_which_Kumagai_Oba_correction_eV": 1.652, "nearest_atoms": ["Al -1.65 0.18 -1.18", "Si 1.65 -0.18 1.18", "O 0.74 -1.57 0.64", "O 2.06 -0.77 2.85", "O 3.23 -0.76 0.47", "O -0.44 1.41 -0.43", "O -1.98 -0.74 0.48", "O -3.17 -0.73 -1.99", "O -0.60 -1.25 -1.98", "O -2.36 1.53 -2.55", "O -2.84 1.55 -0.04", "O -0.05 1.32 2.52", "O 2.86 1.75 2.56", "O 2.93 1.94 -0.27", "O 0.39 1.50 -2.80"], "next_state_found": {"method": "HSE06", "higher_by_eV": {"HSE06": 0.18}, "net_spin_μB": 0, "structure": "One Si lies 0.51 Å from a 7-fold site of Hf, with 3 O at 1.74 to 1.83 Å. One Al lies on a 7-fold site of Zr, with 6 O at 1.90 to 2.18 Å. Those two atoms are 3.19 Å apart."}}, {"method": "HSE06", "charge": -4, "stable_for_fermi_levels_eV": null, "net_spin_μB": 1, "structure": "One Al lies 0.46 Å from a 7-fold site of Zr, with 6 O at 1.78 to 2.04 Å. One Si lies 0.91 Å from a 7-fold site of Hf, with 3 O at 1.67 to 1.79 Å and 1 Zr at 2.74 Å. Those two atoms are 3.17 Å apart. Of the host's other atoms, these have drawn together: O–Zr from 3.23 to 2.26 Å. Its largest moments, in μB, are 0.44 on Zr.", "energy_eV": {"HSE06": 18760.023}, "of_which_Kumagai_Oba_correction_eV": 2.389}, {"method": "HSE06", "charge": -5, "stable_for_fermi_levels_eV": null, "net_spin_μB": 0, "structure": "One Al lies on a 7-fold site of Zr, with 6 O at 1.88 to 2.14 Å. One Si lies 0.71 Å from a 7-fold site of Hf, with 2 O at 1.71 to 1.76 Å and 2 Zr at 2.78 to 2.79 Å. Those two atoms are 3.07 Å apart.", "energy_eV": {"HSE06": 18765.596}, "of_which_Kumagai_Oba_correction_eV": 3.295}, {"method": "HSE06", "charge": -6, "stable_for_fermi_levels_eV": null, "net_spin_μB": 1, "structure": "One Al lies on a 7-fold site of Zr, with 6 O at 1.87 to 2.28 Å. One Si lies 0.67 Å from a 7-fold site of Hf, with 3 O at 1.72 to 1.76 Å. Those two atoms are 3.10 Å apart. Of the host's other atoms, these have drawn together: Zr–Zr from 3.76 to 3.08 Å, O–Hf from 3.28 to 2.37 Å and O–Hf from 3.28 to 2.59 Å. Its largest moments, in μB, are 0.41 on Zr and 0.28 on Zr.", "energy_eV": {"HSE06": 18771.449}, "of_which_Kumagai_Oba_correction_eV": 4.353}, {"method": "HSE06", "charge": -7, "stable_for_fermi_levels_eV": null, "net_spin_μB": 2, "structure": "One Al lies on a 7-fold site of Zr, with 6 O at 1.92 to 2.19 Å. One Si lies 0.96 Å from a 7-fold site of Hf, with 3 O at 1.67 to 1.73 Å and 1 Zr at 2.66 Å. Those two atoms are 3.00 Å apart. Of the host's other atoms, these have drawn together: Zr–Zr from 3.76 to 3.10 Å and Hf–O from 3.28 to 2.62 Å. Of the host's other atoms, these have drawn apart: Hf–O from 2.25 to 3.01 Å. Its largest moments, in μB, are 0.46 on Zr, 0.38 on Zr and 0.27 on Zr.", "energy_eV": {"HSE06": 18777.285}, "of_which_Kumagai_Oba_correction_eV": 5.382}, {"method": "HSE06", "charge": -8, "stable_for_fermi_levels_eV": null, "net_spin_μB": 1, "structure": "One Al lies on a 7-fold site of Zr, with 6 O at 1.92 to 2.11 Å. One Si lies 0.92 Å from a 7-fold site of Hf, with 3 O at 1.68 to 1.74 Å and 1 Zr at 2.69 Å. Those two atoms are 3.04 Å apart. Of the host's other atoms, these have drawn together: Zr–Zr from 3.76 to 3.01 Å, Hf–O from 3.28 to 2.61 Å and O–Zr from 3.45 to 2.66 Å. Of the host's other atoms, these have drawn apart: Hf–O from 2.25 to 2.99 Å. Its largest moments, in μB, are 0.45 on Zr.", "energy_eV": {"HSE06": 18783.205}, "of_which_Kumagai_Oba_correction_eV": 6.56}], "search": {"charges_tried": [-8, -7, -6, -5, -4, -3, -2, -1, 0, 1, 2], "r2SCAN_relaxations_in_the_small_cell": 628, "r2SCAN_relaxations_in_the_main_cell": 109, "HSE06_relaxations": 73}, "host_crystal": {"lattice": "relaxed in r²SCAN", "primitive_cell_Å": ["0.0000 5.0513 0.0000", "-0.0078 0.0000 5.0786", "5.2656 0.0000 -0.0080"], "atoms_Å": ["Hf 0.1747 1.1744 0.0010", "Zr 5.1052 3.8692 2.5347", "Zr 2.4724 1.1821 2.5387", "Hf 2.8075 3.8769 -0.0031", "O 0.6838 2.1651 1.8207", "O 4.5383 2.8609 4.3656", "O 1.9054 2.1904 4.3696", "O 3.3166 2.8862 1.8166", "O 1.2180 4.8622 3.8199", "O 4.0558 0.1906 1.2611", "O 1.4230 4.8608 1.2651", "O 3.8508 0.1891 3.8159"], "static_permittivity_in_r2SCAN_xx_yy_zz": [20.5, 25.8, 24.5], "supercells": {"small": {"atoms": 96, "nearest_image_Å": 10.5}, "main": {"atoms": 144, "nearest_image_Å": 12.5, "matrix": [[-2, 1, -1], [1, -2, -1], [-1, -2, 1]], "k_point": [0.188, 0.187, -0.25]}, "large": {"atoms": 312, "nearest_image_Å": 16}}}, "notes_on_the_results": {"notes_with_values_in_HSE06_unless_they_name_another_method": ["Al_Zr–Si_Hf(+2) has another spin within 0.1 eV, so its spin is undecided.", "Al_Zr–Si_Hf(-2) has more electrons than such parts usually hold, near the conduction band, so some may be the host's own.", "Al_Zr–Si_Hf(-3) has more electrons than such parts usually hold, near the conduction band, so some may be the host's own.", "Al_Zr–Si_Hf(+1) has a state in which atoms of the host have joined or left their sites to take the further holes, which isn't counted. It would lie under the less positive charges for a Fermi level below 1.44 eV. The state that is given lies 0.81 eV above it.", "Al_Zr–Si_Hf(+2) has a state in which atoms of the host have joined or left their sites to take the further holes, which isn't counted. It would lie under the less positive charges for a Fermi level below 1.18 eV. The state that is given lies 0.68 eV above it.", "As the cell gives it, Al_Zr would also take the charge -5 within 0.5 eV of the conduction band. That isn't counted, as those electrons may be the host's own, and so may those of any level as near to that band.", "Al_Zr(+1) has a state in which atoms of the host have joined or left their sites to take the further holes, which isn't counted. It would lie under the less positive charges for a Fermi level below 1.30 eV. The state that is given lies 1.07 eV above it.", "Al_Zr(+2) has a state in which atoms of the host have joined or left their sites to take the further holes, which isn't counted. It would lie under the less positive charges for a Fermi level below 1.14 eV.", "Si_Hf(-2) has more electrons than such parts usually hold, near the conduction band, so some may be the host's own.", "As the cell gives it, Si_Hf would also take the charge -4 within 0.5 eV of the conduction band. That isn't counted, as those electrons may be the host's own, and so may those of any level as near to that band.", "Si_Hf(-6) has a state in which atoms of the host have left their sites, which isn't counted, whether the host or a guest holds the further electrons. It would lie under the more positive charges for a Fermi level above 5.48 eV.", "Si_Hf(-4) has a state in which atoms of the host have left their sites, which isn't counted, whether the host or a guest holds the further electrons. It would lie under the more positive charges for a Fermi level above 5.45 eV.", "Si_Hf(-3) has a state in which atoms of the host have left their sites, which isn't counted, whether the host or a guest holds the further electrons. It would lie under the more positive charges for a Fermi level above 5.38 eV.", "In HSE06 the host traps a hole by itself, 0.34 eV from the band's edge, so a further one that a defect holds no more than 0.05 eV deeper isn't counted."]}, "run_times": ["search of many r²SCAN relaxations, four at a time, in the small cell, 13 runs (96 atoms): 1,753 to 4,599 s each on 16 vCPUs (AMD EPYC).", "r²SCAN relaxation, in the main cell, 110 runs: 79 to 473 s each on 8 vCPUs (AMD EPYC, Intel Xeon).", "HSE06 band edges, in the primitive cell (12 atoms): 27 s on 32 vCPUs (AMD EPYC).", "r²SCAN band edges, in the primitive cell, 2 runs (12 atoms): 9 to 48 s each on 32 vCPUs (AMD EPYC).", "HSE06 relaxation, in the main cell, 74 runs: 7 to 37 s each on one H100.", "r²SCAN relaxation, in the large cell: 78 s on 32 vCPUs (AMD EPYC).", "r²SCAN relaxation, in the large cell, 7 runs: 7 to 15 s each on one H100.", "PBE0 relaxation, in the main cell, 8 runs: 6 to 11 s each on one H100.", "PBE0 band edges, in the primitive cell (12 atoms): 24 s on 32 vCPUs (AMD EPYC)."]}